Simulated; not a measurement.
{"formula": "SbAs2P", "space_group": "R3m", "property": "orbital make-up of the electronic states", "method": {"name": "r²SCAN+rVV10, with Löwdin's projections of the states", "program": "our DFT code", "known_error": "In our tests on 61 crystals, our DFT code and VASP agreed within 0.05 eV on a centre and 1 point on a share nine times in ten, but another choice of orbitals often changes a share by 10 to 60% of itself, and typically moves a centre by 0.1 eV, or by 0.3 for an early metal's d and 0.7 for a metal's p."}, "notes": ["Our DFT code projects the states on free atoms' orbitals, made orthogonal by Löwdin's method, and our own script averages over energy, so counts and shares are approximate.", "A shell's centre is the mean energy of the middle 80% of its filled states, over all its element's atoms, and its marks are the means around their 10% and 90% points. Its count includes its share of the bonds, so a formally empty shell has one too.", "Energies are from the Fermi level, and states are counted down to −17 eV. A shell may have gaps between its marks, so its centre is a mean and needn't be a level. Weight in a distant band can pull a mark far out, and the centre too.", "Densities of states are of both spins, and are converged to about 5%, except beside narrow peaks and in dips. Those at the Fermi level are averaged over about 0.1 eV, so beside a steep edge they take in its tail.", "The rest of the states lies in shells that aren't named, such as most elements' outer s, or in no orbital, as between the atoms.", "These states are calculated without spin–orbit coupling, which would split Sb 5p."], "values": {"filled_shells": {"Sb 5s": {"electrons_per_atom": 1.8, "centre_eV": -9.63, "lower_mark_eV": -13.4, "upper_mark_eV": -3.2}, "Sb 5p": {"electrons_per_atom": 2.9, "centre_eV": -4.48, "lower_mark_eV": null, "upper_mark_eV": -1.7}, "As 4s": {"electrons_per_atom": 1.8, "centre_eV": -11.28, "lower_mark_eV": -14.4, "upper_mark_eV": -4.7}, "As 4p": {"electrons_per_atom": 3.2, "centre_eV": -4.25, "lower_mark_eV": -9.8, "upper_mark_eV": -1.6}, "P 3p": {"electrons_per_atom": 3.5, "centre_eV": -4.21, "lower_mark_eV": -9.1, "upper_mark_eV": -1.7}}, "states_at_the_fermi_level_per_eV_per_atom": 0.087, "mean_states_per_eV_per_atom_in_ranges_from_the_fermi_level": {"−1.5 to 0 eV": 0.22, "−0.3 to 0 eV": 0.11, "0 to 0.3 eV": 0.073, "0 to 1.5 eV": 0.47}, "shares_at_the_fermi_level_percent": {"As 4p": 40, "Sb 5p": 18, "P 3p": 16, "As 4s": 10, "Sb 5s": 6, "the rest": 11}, "states_at_the_fermi_level_per_eV_per_atom_of_its_element": {"Sb 5s": 0.022, "Sb 5p": 0.063, "As 4s": 0.017, "As 4p": 0.069, "P 3p": 0.054}}, "structure": {"cell": {"a": 3.848, "c": 21.116}, "sites": [["Sb", "3a", 0, 0, 0], ["As", "3a", 0, 0, 0.2198], ["As", "3a", 0, 0, 0.4941], ["P", "3a", 0, 0, 0.7306]], "relaxed_in": "r²SCAN+rVV10", "starting_structure": "a calculated one from the Alexandria database"}, "ground_state": {"method": "r²SCAN+rVV10", "program": "our DFT code", "energy_above_hull_meV_per_atom": 63, "magnetic_order": "none"}, "notes_on_the_results": {"notes": ["Part of Sb 5p lies far down, among the s bands, which pull its lower mark down to −10.8 eV, so that isn't given as a value.", "Within 1.5 eV of the Fermi level the density of states, per eV and atom and averaged over about 0.1 eV, is highest (0.71) at +0.80 eV. Within 1.5 eV of the Fermi level it is lowest (0.064) at +0.10 eV."]}, "run_times": {"this_property": ["Our DFT code, r²SCAN+rVV10 single point with density of states (4 atoms, 11×11×11 k-mesh, 20×20×20 k-mesh for the density of states): 21 s on 16 vCPUs (AMD EPYC)."]}}